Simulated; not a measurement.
{"property": "energy of a planar fault", "host": "Ru", "host_structure": "hcp", "fault": "I2 stacking fault on (0 0 0 1)", "series": ["The I2 stacking fault on (0 0 0 1) in hcp crystals", "Planar faults in hcp Ru"], "definition": "The energy is the excess over the perfect crystal, for each unit of the fault's area.", "method": "r²SCAN, with plane waves and PAW, in a periodic cell of 12 atoms with no vacuum, and one fault in its 26 Å. The stacking defines the structure, so none was searched for. The atoms and the cell relaxed along the normal, keeping the threefold symmetry. The plane waves faded out smoothly about a cutoff of 450 eV, with Gaussian smearing of 0.2 eV, and energies are taken to zero width. It was relaxed on 23×23×3 (generalised) k-points, and its energy is on 41×41×5 (generalised). The DFT code's search for lower electronic states ran on each final structure, and included magnetic ones. PBEsol, RPBE and LDA repeated it as single points on r²SCAN's structures, at 360, 360 and 360 eV. The structures were scaled by 0.996 for PBEsol, 1.011 for RPBE and 0.990 for LDA, which brings the pure host to that functional's own volume. There is no spin–orbit coupling, and no vibration or temperature. Neighbours are listed out to 3.22 Å, or to 1.22 times the nearest one's distance if that is more.", "known_errors": "Against measured intrinsic faults in eight fcc metals, three of them from compilations, the median error was 7% (11 mJ/m²) in r²SCAN, 9% in PBEsol and 21% in RPBE. Other stackings weren't checked, nor any hcp metal but Co. Cells half as long again moved 14 faults' energies by 1.2 mJ/m² (0.5%) on average, and at most by 9 (2.5%). A metal's expansion is an estimate, corrected by the finer mesh's stress and a guessed stiffness, and can differ by 0.05 Å from its relaxed structure's.", "fault_energy_mJ_per_m2": {"r2SCAN": 661, "PBEsol": 651, "RPBE": 582, "LDA": 672}, "agreement": "The methods agree on the sign. They span 90, or 14% of their mean size.", "at_the_fault_r2SCAN": {"energy_for_each_cell_of_the_plane_meV": 261.2, "area_of_that_cell_ang2": 6.33, "on_the_coarser_mesh_mJ_per_m2": 672, "expansion_along_the_normal_ang": 0.08, "before_relaxing_mJ_per_m2": 766, "layers_by_cubic_or_hexagonal_stacking": "hhhhhcchhhhh", "nearest_inequivalent_atoms": [{"element": "Ru", "height_ang": -5.36, "stacking": "hexagonal", "neighbours_ang": "3 Ru at 2.627, 3 Ru at 2.648, 6 Ru at 2.704", "bader_charge_e": 0.0}, {"element": "Ru", "height_ang": -3.25, "stacking": "hexagonal", "neighbours_ang": "3 Ru at 2.627, 3 Ru at 2.643, 6 Ru at 2.704", "bader_charge_e": 0.01}, {"element": "Ru", "height_ang": -1.11, "stacking": "cubic", "neighbours_ang": "3 Ru at 2.643, 6 Ru at 2.704, 3 Ru at 2.720", "bader_charge_e": -0.01}]}, "perfect_crystal_r2SCAN": {"space_group": "P6_3/mmc (194)", "unstrained_cell_to_which_the_indices_refer": {"a_ang": 2.704, "b_ang": 2.704, "c_ang": 4.263, "alpha": 90.0, "beta": 90.0, "gamma": 120.0}, "bulk_modulus_at_fixed_shape_and_sites_GPa": 338, "atoms": [{"element": "Ru", "neighbours_ang": "6 Ru at 2.642, 6 Ru at 2.704", "bader_charge_e": 0.0}]}, "structure_r2SCAN": {"space_group": "R-3m (166)", "cell_ang": [[2.704, 0.0, 0.0], [1.352, 2.342, 0.0], [-1.352, -0.781, 25.654]], "atoms_ang": ["Ru 0.000 0.000 -0.040", "Ru 1.352 0.781 2.090", "Ru 0.000 0.000 4.224", "Ru 1.352 0.781 6.363", "Ru 0.000 0.000 8.476", "Ru 1.352 0.781 10.609", "Ru 2.704 1.561 12.836", "Ru 0.000 0.000 14.968", "Ru 2.704 1.561 17.081", "Ru 0.000 0.000 19.220", "Ru 2.704 1.561 21.354", "Ru 0.000 0.000 23.484"]}, "run_times": ["r²SCAN relaxation of the perfect crystal, in the DFT code (2 atoms): 19 s on 8 vCPUs (AMD EPYC).", "r²SCAN relaxation of a fault, with single points of it and of the perfect crystal, in the DFT code (12 atoms): 246 s on 16 vCPUs (AMD EPYC).", "PBEsol search for the perfect crystal's volume, in the DFT code (2 atoms): 7 s on 8 vCPUs (AMD EPYC).", "PBEsol single points on r²SCAN's structures, in the DFT code (12 atoms): 73 s on 16 vCPUs (AMD EPYC).", "RPBE search for the perfect crystal's volume, in the DFT code (2 atoms): 9 s on 8 vCPUs (AMD EPYC).", "RPBE single points on r²SCAN's structures, in the DFT code (12 atoms): 79 s on 16 vCPUs (AMD EPYC).", "LDA search for the perfect crystal's volume, in the DFT code (2 atoms): 7 s on 8 vCPUs (AMD EPYC).", "LDA single points on r²SCAN's structures, in the DFT code (12 atoms): 66 s on 16 vCPUs (AMD EPYC)."]}